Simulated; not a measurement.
{"property": "adsorption energy", "adsorbate": "NF3", "adsorbate_name": "nitrogen trifluoride", "adsorbate_formula": "F3N", "surface": "bare Pt(111)", "series": ["Adsorption of fluorinating gases on bare Pt(111), changing the gas", "Adsorption of the compounds MF3 on bare Pt(111), changing the central atom M", "Adsorption of NF3 on the close-packed faces of bare metals, changing the metal"], "definition": "The energy of the slab with one adsorbate, less those of the relaxed clean slab and the free adsorbate, so that a negative one means binding. It has no zero-point, thermal or spin–orbit term.", "method": "Plane-wave PAW DFT, with a dipole correction and Gaussian smearing of 0.2 eV, extrapolated to none. r²SCAN+rVV10 relaxed the slabs at a cutoff of 570 eV with a Γ-centred 3×3 mesh. rev-vdW-DF2 and vdW-DF2 each relaxed the lowest structure and its references again, with no search of its own (so a looser form may be lower in it) and with the slab scaled to its own lattice, at 510 eV (570 for vdW-DF2). The free adsorbate is in a box, at Γ with 0.01 eV of smearing. The DFT code's cutoffs are the middle of a smooth edge, and its single points have its search for lower electronic states. The slab's runs have no spin.", "slab": "The slab was cut from the bulk crystal, with 4 atomic layers. The lowest 2 are held at the bulk's places. Its cell has 64 Pt, and one adsorbate on one side, which is 0.94 per nm².", "search": "The learned potential PET-MAD with D3 and another learned potential proposed poses from 208 starts and 48 further moves. DFT took a few steps in 11 trials, and went on to relax 5. The search was for the whole molecule, and didn't look for its reactions, whose products may lie much lower. Starts were put in contact, so a barrier may lie between the gas and a structure here.", "known_errors": "Against 16 measured energies of NH₃ and small organic molecules on Cu, Ag, Au and Pt, r²SCAN+rVV10 failed our check. It missed them by 0.22 eV on average (31% of their mean), always binding too strongly, and changes between like cases by 0.22 eV (42%). The other methods' errors in the energies were 11% in rev-vdW-DF2, 34% in vdW-DF2 and 55% in RPBE (4 cases). None of those adsorbates had F. Against the RPA on its own structures, on Cu, Ru, Mo and TiN, r²SCAN+rVV10 bound molecules more strongly by 0.42 eV on average (44%, in 38 cases), and atoms and radicals by 0.45 eV (12%, in 17). rev-vdW-DF2 did so by 21% and 13%. In 70 random cases, two searches that were at least as thorough as this one differed by over 0.05 eV in five (by up to 1.2 eV, or about 50%), and in a sixth only one of them found a minimum with the molecule whole. So a lower structure is missed in a few per cent or more. In 25 cases, 1.3 to 2 times the area moved the energy by 0.02 eV on average (1%), and 0.19 at most. On ten metallic faces two more held layers moved CO's and O's energies by 0.06 eV on average (2%), and by 0.13 at most.", "notes": ["The energies here count from the unsheared slab, with the crystal's own stacking."], "adsorption_energy_eV": {"r²SCAN+rVV10": -0.34, "rev-vdW-DF2": -0.19, "vdW-DF2": -0.18}, "agreement": "The 3 functionals agree on the sign. They span 0.16 eV, or 47% of r²SCAN+rVV10's value.", "lower_product_from_another_start": {"about": "So in r²SCAN+rVV10 the whole adsorbate is at best metastable. The barrier to this wasn't calculated and may be high, and other products may lie lower.", "binding": "It is split into FN (bonded to the surface's Pt) and 2 × F (bonded to the surface's Pt). Within the adsorbate 2 F–N bonds opened.", "energy_from_the_same_zero_eV": {"r²SCAN+rVV10": -1.8, "rev-vdW-DF2": -1.52, "vdW-DF2": -2.0}}, "in_r²SCAN+rVV10": {"geometry": {"about": "A bond here is a distance within 0.4 Å of the sum of two covalent radii, or 0.3 Å with H.", "binding": "Its N is bonded to 1 Pt of the surface.", "bonds_to_the_surface": {"adsorbate N (which had bonds to 3 F) to surface Pt": {"ang": [2.26], "bond_index_ICOBI": [0.21]}}, "height_of_its_lowest_N_over_the_outermost_Pt_ang": 2.34, "its_most_changed_bonds_free_and_adsorbed_ang": {"F–N": [[1.381, 1.377], [1.381, 1.377], [1.381, 1.377]]}, "angles_free_and_adsorbed_deg": {"at its bonded N": [[101.6, 101.6, 101.6], [102.3, 102.3, 102.3]]}, "largest_move_in_the_slab_but_for_H_ang": {"Pt": 0.08}, "shortest_distance_to_its_periodic_images_ang": 9.01}, "parts_of_the_energy_eV": {"straining_the_slab": 0.04, "straining_the_adsorbate": 0.0, "joining_the_two_in_those_shapes": -0.38}, "rVV10's_term_within_the_whole_eV": -0.27, "bader_charges_e": {"net_on_the_adsorbate's_atoms": 0.0, "at_its_closest_bonds_before_and_after": {"adsorbate N (which had bonds to 3 F)": [0.88, 0.82], "surface Pt": [-0.05, 0.05]}}, "dipole_of_the_free_adsorbate_debye": 0.22, "work_function_clean_and_covered_eV": [5.82, 5.46], "d_band_centre_of_the_clean_site_from_the_fermi_level_eV": {"Pt": -2.36}, "vibrations": {"about": "Harmonic and unscaled. The slab is fixed. Modes against the surface are rough, and those under 100 cm⁻¹ aren't listed.", "free_per_cm": [1048, 856, 853, 647, 484, 484], "adsorbed_per_cm": [925, 832, 832, 642, 481, 481, 169, 169], "change_of_zero_point_energy_on_adsorption_eV": 0.02}, "structure": {"about": "In Å, from the slab's nearest atom, with z along the outward normal.", "cell_ang": [[11.102, 0.0, 0.0], [-5.551, 9.615, 0.0], [0.0, 0.0, 24.0]], "adsorbate": ["N 0.00 0.00 2.26", "F 0.93 0.82 2.87", "F -1.17 0.39 2.87", "F 0.25 -1.21 2.87"], "nearest_atoms_of_the_slab": ["Pt 0.00 0.00 0.00", "Pt 1.40 2.43 -0.09", "Pt -2.80 0.00 -0.09", "Pt 1.40 -2.42 -0.09", "Pt 2.80 0.00 -0.09", "Pt -1.40 2.43 -0.09", "Pt -1.40 -2.42 -0.09", "Pt 4.17 2.41 -0.08", "Pt -4.17 2.41 -0.08", "Pt 0.00 -4.81 -0.08"]}}, "as_the_other_functionals_relaxed_it": {"rev-vdW-DF2": {"lattice_longer_by_percent": 0.7, "binding": "No atom of it is within bonding distance of the surface, and it has no ordinary hydrogen bond.", "distance_from_its_N_to_Pt_ang": 2.84}, "vdW-DF2": {"lattice_longer_by_percent": 4.9, "binding": "No atom of it is within bonding distance of the surface, and it has no ordinary hydrogen bond.", "distance_from_its_N_to_Pt_ang": 3.08}}, "orbital_levels_from_the_vacuum_eV": {"about": "An empty level within 1.2 eV of the vacuum is left out.", "r²SCAN+rVV10": {"free_adsorbate": {"highest_filled": -9.03}}}, "runs_below": "They are those on the slab with its adsorbate, and any that ran out of memory. The references' had like inputs, and are left out with their warnings. The first steps were stopped after six on purpose, which the DFT code can call a failure.", "run_times": ["relaxations with a learned potential, and not DFT (68 atoms): 16 s on one shared H100.", "search for poses with the learned potential PET-MAD-S 1.6.0 and D3 (68 atoms): 905 s on 16 vCPUs (AMD EPYC).", "r²SCAN+rVV10 first steps from several poses in the DFT code, 4 runs (68 atoms): 449 to 1,948 s each on 8 vCPUs (AMD EPYC, Intel Xeon).", "r²SCAN+rVV10 relaxation, 5 runs (68 atoms): 189 to 1,250 s each on 8 vCPUs (AMD EPYC).", "r²SCAN+rVV10 forces at displaced structures, for vibrations, in the DFT code (68 atoms): 6,210 s on 8 vCPUs (Intel Xeon).", "r²SCAN+rVV10 single point, 2 runs (68 atoms): 603 to 684 s each on 8 vCPUs (AMD EPYC, Intel Xeon).", "rev-vdW-DF2 relaxation, 2 runs (68 atoms): 313 to 761 s each on 8 vCPUs (Intel Xeon).", "rev-vdW-DF2 single point, 2 runs (68 atoms): 134 to 335 s each on 8 vCPUs (AMD EPYC, Intel Xeon).", "vdW-DF2 relaxation, 2 runs (68 atoms): 284 to 537 s each on 8 vCPUs (AMD EPYC, Intel Xeon).", "vdW-DF2 single point, 2 runs (68 atoms): 94 to 240 s each on 8 vCPUs (AMD EPYC, Intel Xeon)."]}